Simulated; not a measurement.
{"step": "HCOOH* → COOH* + H*", "covered_by": "chd*, 2 in the cell, or 1.2 a nm²", "abbreviations": {"chd": "1,3-cyclohexadiene, C6H8"}, "face": "Ru(10-15)", "about": "Part of a network of reactions for the thermal atomic layer deposition of Ru on itself. The slab was cut from the crystal at rev-vdW-DF2's lattice (a = 2.711, c = 4.276 Å), and is 7.2 Å thick, with its lowest 50% of atoms held. It has narrow (0001) terraces, between steps of both close-packed sorts. In rev-vdW-DF2's tests of this slab with Cl, CO and an adatom, a finer k-mesh than the energies' moved an energy of adsorption by up to 0.01 eV (0.6%), a wider cell (where the site was the same) by 0.01 eV (0.6%), and more held layers by 0.13 eV (7.0%), where the percentages are of those energies' mean size.", "method": "Plane-wave PAW DFT in our DFT code. rev-vdW-DF2 made the structures and vibrations, from starts that learned potentials proposed, and r²SCAN+rVV10, optB88-vdW and RPBE are single points on those structures. optB88-vdW is close kin to rev-vdW-DF2, so their agreement shows little. RPBE has no dispersion, so it binds large fragments too weakly, to the slab and to each other. A star marks what is adsorbed. Energies are electronic, with no zero-point energy unless they say so. PET-MAD ran with D3 dispersion. The slab is Ru100, with its lowest 50 atoms held, in a cell of 1.69 nm² by 25 Å, with a dipole correction. Its k-mesh is 2×2 shifted for structures and 2×2 shifted for energies, which are extrapolated from a Gaussian smearing of 0.2 eV. Each energy had a search for lower electronic states. rev-vdW-DF2's also tested for a magnet, and the other methods have spin only where it found one. In a bond or a structure the slab's atoms are marked (s) and the layer's (l), and z is from the slab's highest atom under the layer alone. Atoms count as bonded within 1.22 times the sum of their covalent radii plus 0.1 Å, and hollows of different stacking aren't told apart. Wavenumbers are with the slab held still, so by the reduced mass the stretch of a bond to one of its atoms is too low, by up to about half where that atom is much the lighter. The layer is held still too, so the stretch of a heavy atom's bond to one of its light atoms can be several times too low. The layer's copies are spectators, and whatever the equation names is added to them. Every structure has that same count, which stay whole on the slab but are arranged anew, and its energy is taken against the layer alone, as its own search arranged it, which needn't be the lowest way. What is added can squeeze the spectators into the rest of a small cell, which can cost more than on a wide face at this coverage. Only a metal atom that is added, bare or in a complex, may bond to spectators, and not if one of its ligands is their like. Any other bond to one counts as another species, and so as another step. Whether such a layer would form, or last at a process's temperature, isn't tested here. Each reactant and product is at its lowest found, in a cell of its own with the whole layer.", "the_layer_alone_in_rev-vdW-DF2": {"copies_by_their_bonds": {"C to 1 Ru (×4)": 2}}, "search": "The learned potential PET-MAD began 18 scans and 40 guesses with the bonds half made, tried tops in 64 further arrangements of the spectators, and refined the lowest. DFT tried 3 of its lowest paths, and a lower one may exist. Moves between sites, of the spectators too, are taken to be faster than the step.", "known_errors": ["Against 15 barriers of small molecules on Ru, Rh, Ir and NiAl, derived from measurements (three are those of functionals that match molecular beams, one of them RPBE), the mean absolute error was 0.41 eV (46% of the mean size) in rev-vdW-DF2, 0.50 (55%) in r²SCAN+rVV10, 0.35 (39%) in optB88-vdW and 0.16 (18%) in RPBE. On average rev-vdW-DF2 put the 7 from the gas 0.56 eV (77%) too low, the 5 splittings on the surface 0.29 eV (31%) too low and the 3 recombinations 0.28 eV (22%) too high. In rev-vdW-DF2, 29 differences between them of over 0.2 eV (0.87 on average) were 58% off, and 86% had the right sign. So rev-vdW-DF2 missed our pass mark (0.2 eV and 25%, with differences under 50% off and 85% right in sign). RPBE met it. Trends between faces are barely tested. No measured case had a halogen, a precursor or a large ligand, or was on Mo or a silicide.", "That check is of clean faces. Among spectators only two values were checked, water's binding among O on Ru and CO's barrier to burning among O on Rh (with 0.44 of a layer, against the measured 0.5), and the mean absolute error was 0.18 eV (20% of the mean size) in rev-vdW-DF2, 0.33 (37%) in r²SCAN+rVV10, 0.18 (21%) in optB88-vdW and 0.27 (30%) in RPBE. These are too few for a pass.", "A lower arrangement may exist. A fragment that is no step's reactant has seldom had such a start.", "Of 161 random states and tops on covered faces, a search twice as long from another seed found one lower by over 0.1 eV for 29 (18%), by 1.12 eV at most, and only a higher one for 25. It found one for 1 of the 2 that had none.", "In 14 random cases with no spin in the narrower cells, VASP's r²SCAN+rVV10 gave the saddles' heights over their two ends within 0.008 eV of this program's on average (1.0% of their mean size), and 0.04 eV at worst."], "outcome": "The top is a saddle that was converged on DFT's forces, with a negative curvature along its mode. DFT relaxations from its two sides gave the structures before and after it. Those could stop at 0.05 eV/Å, so either may be a shelf and no true minimum. The saddle's mode hardly changes the reacting C–H distance, so it's mainly another motion, such as a turn, a slide or an approach to the slab.", "top_above_the_reactants_eV": {"covered": {"rev-vdW-DF2": 0.16, "r²SCAN+rVV10": 0.2, "optB88-vdW": 0.17, "RPBE": 0.07, "range": "0.13 eV, 87% of their mean size (0.04 eV without RPBE)"}, "clean": {"rev-vdW-DF2": 0.19, "r²SCAN+rVV10": 0.24, "optB88-vdW": 0.19, "RPBE": 0.16}}, "top_above_the_free_molecule_eV": {"covered": {"rev-vdW-DF2": -0.96, "r²SCAN+rVV10": -1.16, "optB88-vdW": -0.97, "RPBE": -0.24, "range": "0.92 eV, 111% of their mean size (0.20 eV without RPBE)", "signs": "agree"}, "clean": {"rev-vdW-DF2": -1.11, "r²SCAN+rVV10": -1.36, "optB88-vdW": -1.1, "RPBE": -0.37}}, "top_above_the_products_eV": {"covered": {"rev-vdW-DF2": 0.81, "r²SCAN+rVV10": 0.91, "optB88-vdW": 0.76, "RPBE": 0.83, "range": "0.15 eV, 18% of their mean size (0.15 eV without RPBE)"}, "clean": {"rev-vdW-DF2": 0.73, "r²SCAN+rVV10": 0.79, "optB88-vdW": 0.72, "RPBE": 0.81}}, "reaction_energy_eV": {"covered": {"rev-vdW-DF2": -0.65, "r²SCAN+rVV10": -0.71, "optB88-vdW": -0.59, "RPBE": -0.76, "range": "0.17 eV, 25% of their mean size (0.12 eV without RPBE)", "signs": "agree"}, "clean": {"rev-vdW-DF2": -0.53, "r²SCAN+rVV10": -0.54, "optB88-vdW": -0.53, "RPBE": -0.65}}, "rise_of_the_top_from_the_clean_face_eV": {"rev-vdW-DF2": 0.15, "r²SCAN+rVV10": 0.19, "optB88-vdW": 0.13, "RPBE": 0.13, "range": "0.06 eV, 40% of their mean size (0.06 eV without RPBE)", "signs": "agree"}, "rates": {"about": "By transition-state theory, at kT/h over the highest in free energy of the top and the two sides, with no tunnelling, diffusion or count of equivalent paths. Where two fragments meet, a constant is per site, and is to be multiplied by both coverages. The adsorbate's atoms vibrate harmonically on a rigid slab, with imaginary modes and those under 50 cm⁻¹ raised to that, which understates the entropy of what is loosely bound. They leave out the layer's own vibrations and the entropy of its arrangements.", "°C": [200, 300, 400], "forward": {"rev-vdW-DF2_zero_point_change_to_the_top_eV": -0.05, "rev-vdW-DF2_prefactor_over_the_top_at_300_°C_per_s": "9.8e+12", "log10_rate_constant_per_s": {"rev-vdW-DF2": [11.8, 12.0, 12.2], "r²SCAN+rVV10": [11.4, 11.7, 11.9], "optB88-vdW": [11.6, 11.9, 12.1], "RPBE": [12.7, 12.8, 12.9], "range": [1.3, 1.1, 1.0], "range_without_RPBE": [0.4, 0.3, 0.3]}}, "backward": {"rev-vdW-DF2_zero_point_change_to_the_top_eV": 0.05, "rev-vdW-DF2_prefactor_over_the_top_at_300_°C_per_s": "8.6e+12", "log10_rate_constant_per_s": {"rev-vdW-DF2": [3.7, 5.3, 6.5], "r²SCAN+rVV10": [2.7, 4.5, 5.8], "optB88-vdW": [4.2, 5.7, 6.8], "RPBE": [3.5, 5.2, 6.3], "range": [1.5, 1.2, 1.0], "range_without_RPBE": [1.5, 1.2, 1.0]}}, "from_the_gas": {"about": "Of an ideal gas that is trapped at every collision, and then either leaves or takes this step, on 15 sites a nm². It assumes a free way to where the path begins, which may be a ready hole in the layer, so the real chance may be orders of magnitude lower.", "collisions_per_site_and_s_at_10_Pa": [12000.0, 11000.0, 10000.0], "log10_chance_per_collision_if_the_way_in_is_free": {"rev-vdW-DF2": [0.0, 0.0, 0.0], "r²SCAN+rVV10": [0.0, 0.0, 0.0], "optB88-vdW": [0.0, 0.0, 0.0], "RPBE": [-1.3, -1.7, -1.9], "range": [1.3, 1.7, 1.9], "range_without_RPBE": [0.0, 0.0, 0.0]}}}, "in_rev-vdW-DF2": {"apart": {"HCOOH*": "O to 1 Ru (×2); C to 1 Ru", "H*": "H to 3 Ru", "COOH*": "O to 1 Ru; C to 1 Ru"}, "along_the_path": {"before": {"eV_against_the_top_on_the_structures_mesh": -0.16, "parting_C2–H3_Å": 1.1, "bonded": "O to 1 Ru (×2); C to 1 Ru"}, "top": {"eV_against_the_top_on_the_structures_mesh": 0.0, "parting_C2–H3_Å": 1.16, "bonded": "O to 1 Ru; C to 1 Ru"}, "after": {"eV_against_the_top_on_the_structures_mesh": -0.73, "parting_C2–H3_Å": 2.48, "bonded": "O to 1 Ru; C to 1 Ru; H to 2 Ru"}}, "at_the_top": {"bonds_to_the_slab_Å": {"O1–Ru(s)": [2.02], "C2–Ru(s)": [2.1]}, "own_bonds_Å": {"O1–C2": 1.32, "C2–H3": 1.16, "C2–O4": 1.38, "O4–H5": 0.98}, "bader_charge_e": -0.49, "bader_charges_e": {"O1": -1.06, "C2": 1.03, "H3": 0.03, "O4": -1.05, "H5": 0.56}, "work_function_eV": {"the_layer_alone": 4.21, "with_it": 4.23}, "wavenumbers_cm-1": "149i 47 86 174 210 349 405 606 858 1041 1117 1166 1301 2374 3596", "to_the_nearest_spectators_Å": ["O1–H(l) 2.87", "H5–H(l) 3.20"], "structure_Å": "O1 0.00 0.00 1.99; C2 -0.45 1.24 1.94; H3 -1.60 1.38 1.85; O4 0.00 2.09 2.93; H5 0.85 1.70 3.25; Ru(s) 0.49 -0.31 0.05; Ru(s) -0.78 2.16 0.08; H(l) -2.52 -1.15 2.72; H(l) 3.79 1.99 2.05"}}, "notes": ["Some of the clean face's values are from a cell of another width.", "On the clean face, the saddle's mode hardly changes the reacting C–H distance, so it's mainly another motion, such as a turn, a slide or an approach to the slab."], "doubts": ["The barrier to getting through the layer from the gas has no estimate here, and may be what limits this step.", "Some of these results are doubtful; see the notes after them."], "notes_on_the_results": {"doubts": ["In rev-vdW-DF2 1 of 5 starts of HCOOH* on the clean face didn't stay as they were. The lowest of those became COOH* + H*, 0.36 eV below the given state, which may be short-lived."]}, "run_times": ["a search for a fragment's layers with the learned potential PET-MAD (198 atoms): 7,000 s on 16 vCPUs (AMD EPYC).", "anneals by molecular dynamics, and relaxations with a learned potential, and not DFT (128 atoms): 88 s on one shared H100.", "relaxations with a learned potential, and not DFT (128 atoms): 2 s on one shared H100.", "rev-vdW-DF2 relaxation of a slab in our DFT code, 4 runs (128 atoms): 254 to 761 s each on 16 vCPUs (AMD EPYC).", "rev-vdW-DF2 single point on a slab in our DFT code, with a search for lower electronic states, 3 runs (128 to 133 atoms): 129 to 1,238 s each on 16 vCPUs (AMD EPYC, Intel Xeon).", "a search for a fragment's poses with the learned potential PET-MAD (105 atoms): 786 s on 16 vCPUs (AMD EPYC).", "a search for a step's saddles with the learned potential PET-MAD, 2 runs (105 to 133 atoms): 1,562 to 2,322 s each on 16 vCPUs (AMD EPYC).", "a search for a fragment's poses among spectators with the learned potential PET-MAD (133 atoms): 583 s on 16 vCPUs (Intel Xeon).", "rev-vdW-DF2 search for a saddle and its ends in our DFT code, with the learned potential PET-MAD choosing the steps (133 atoms): 1,775 s on 16 vCPUs (AMD EPYC).", "r²SCAN+rVV10 single point on a slab in our DFT code, with a search for lower electronic states, 2 runs (128 to 133 atoms): 284 to 346 s each on 16 vCPUs (AMD EPYC).", "optB88-vdW single point on a slab in our DFT code, with a search for lower electronic states, 2 runs (128 to 133 atoms): 83 to 104 s each on 16 vCPUs (AMD EPYC).", "RPBE single point on a slab in our DFT code, with a search for lower electronic states, 2 runs (128 to 133 atoms): 68 to 107 s each on 16 vCPUs (AMD EPYC, Intel Xeon).", "rev-vdW-DF2 force constants of an adsorbate by finite differences in our DFT code (133 atoms): 1,113 s on 16 vCPUs (AMD EPYC)."]}